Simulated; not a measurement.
{"film": "amorphous In–Ga oxide (In:Ga = 1:5)", "defect": "two H in an oxygen vacancy", "series": "Pairs of H in oxygen vacancies in amorphous In–Ga oxide (In:Ga = 1:5), from site to site", "method": "Plane-wave PAW DFT in our DFT code, at the one k-point (¼, ¼, ¼) and at the film's own fixed lattice. r²SCAN found the structures, with the middle of a smooth cutoff at 330 eV in the searches and then at 540 eV. HSE06, DD-PBE0 and HISS are single points at those structures, at 510 eV. DD-PBE0 has 1/ε∞ = 0.298 of exact exchange, by the film's calculated ε∞, and HISS is a double range-separated hybrid. An even number of electrons was relaxed without spin, and then tested for a lower magnetic state in r²SCAN, but in the hybrids only at saddles with a narrow gap. \"HSE06, relaxed\" is no single point, but has each structure converged again in HSE06. At each charge DFT relaxed starting structures about the site, and for a full shell that stayed there a learned potential proposed more. The lowest form at the site was taken, which needn't be the lowest in the cell. Where hops were searched, it then settled, step by step, into any lower minimum that it reaches with its electrons kept, either over less than 0.2 eV or, if that minimum is no hop away, by a way no higher than its lowest hop. Values are for the settled form unless they say otherwise. At charge 0 only forms with both H on metals were searched, and others may lie lower. At +2, which was searched less widely, the pair is H₂, or one H on metal with a hydroxyl near it. A formation energy has the Fermi level at the conduction edge, counts O from ½O₂ and H from ½H₂ at rest, and has Kumagai and Oba's correction for a charge's images. A level (q/q′) is the Fermi level at which those charges tie. Levels are counted from the same method's conduction edge in the perfect cell, with its atoms at rest, so a negative one is in the gap and a positive one in the band. That edge is at Γ, from a 2×2×2 mesh. Electrons that spread over more than a quarter of the atoms are the band's, and give no value. Atoms' shares and charges, lengths and harmonic wavenumbers are r²SCAN's. A free energy adds the ideal gas and three modes for each atom that comes or goes, and no other change in the film's vibrations or edges. To see whether the glass itself had relaxed, each full shell's form was undone, with any missing O put back in the best of up to 25 holes. A form one hop away wasn't, and may include such a gain. It's the end of one of the lowest few hops, and others may end lower. In, Ga and Zn count as bonded to O within 2.65, 2.35 and 2.5 Å, and to H within 2.45, 2.2 and 2.25. A bond to O is broken or made if it passes that by 0.15 Å on both sides. Coordinates are in Å from the O, the vacant site, the H or the middle of two H.", "film's_making": "The film is modelled by 8 cubic, periodic and stoichiometric cells of 180 atoms, with no surface and no hydrogen of their own. A learned potential cooled each from a melt, at 10 K/ps from 1,900 to 700 K, at no pressure. r²SCAN relaxed the cells to zero pressure, though a cube keeps a shear stress of about 1 GPa, and aged them: it put a vacancy (neutral, and +2) or a proton at each O, or a hydride beside each metal atom, relaxed, undid that and relaxed again, and kept any form that was over 0.04 eV lower with no O–O or metal–metal bond. A wider search can still find lower ones. A sputtered or ALD film isn't made so, and its structure may differ.", "known_errors": "At 34 sites r²SCAN's search was repeated with twice the effort and another seed. Of their 60 forms, 49 kept their energy within 0.05 eV. Seven came out lower, by up to 0.4 eV (about 30% of r²SCAN's gap), and four higher, by up to 0.75. Forms in five compositions were relaxed again in cells eight times as large, in r²SCAN at the lower cutoff and with no new search. Some bare vacancies then gave their electrons to the band, and fell by 0.4 to 1.5 eV (30% of r²SCAN's gap or more), so the small cell can hold forms that a film wouldn't. They were all three neutral ones whose filled level lay within 0.3 eV of the conduction edge, three of 13 from there to 0.7, and seven of nine at +1 within 0.6, but none of 13 deeper forms. With electrons kept at the defect, 39 levels moved by 0.05 eV (root mean square; 4% of that gap), and 81 formation energies by 0.06, but 20 others, in which more than five atoms move over 0.5 Å, by 0.18 (15%). At the same structures, 16 r²SCAN levels differed in VASP by 0.04 eV, and 40 formation energies by 0.07 (root mean squares; 3 and 5% of the gap). From each method's conduction edge, 29 levels lay on average 0.57 eV higher in r²SCAN than in the RPA with G₀W₀'s edge, and 0.40 higher in HSE06 (19 and 14% of G₀W₀'s gap). DD-PBE0's and HISS's differed from the RPA's by 2 and 5% of it (root mean squares), though their gaps are 17% wider.", "lab_check": "We found no measured thermodynamic level or formation energy of this defect in an amorphous film, so those and their trends with composition are unchecked. HSE06's gap of amorphous InGaZnO₄ is 21% under measured ones, and DD-PBE0's and HISS's are 8 to 9% over.", "cell": {"atoms": "In12 Ga60 O108", "side_Å": 12.97, "film's_density_g/cm³": 5.5}, "site": "cell 1, site 81 (InGa3), an O that was chosen at random, apart from its cell's others", "that_O_in_the_perfect_film": {"its_metals_(and_how_many_O_each_has)": "Ga at 1.91 Å (4 O), Ga at 2.06 Å (5 O), Ga at 2.07 Å (5 O), In at 2.33 Å (6 O)", "Bader_charge_e": -1.33, "electron's_potential_energy_over_the_mean_at_O_eV": -0.27, "atoms_within_3.5_Å_xyz": "O 0.00 0.00 0.00; Ga -1.52 -1.14 0.08; Ga 0.45 1.36 1.49; Ga 0.37 1.29 -1.58; In 1.61 -1.55 -0.66; O 0.69 2.48 -0.08; O 1.94 0.30 -1.77; O -0.44 -2.62 -0.24; O -1.30 1.90 1.68; O -0.83 0.41 -2.79; O 0.73 0.19 2.90; O -2.18 -1.00 1.83; O -2.65 -0.76 -1.35; O 1.94 -2.52 1.14"}, "cell's_gap_eV": {"r²SCAN": 2.09, "HSE06": 3.2, "DD-PBE0": 4.38, "HISS": 4.18, "HSE06, relaxed": 3.23}, "calculated_static_permittivity_in_the_correction": 11.8, "charges": [{"charge": "+2", "starting_structures": "31, of which 2 went to another place or bonding", "hydrogen_is": "one H on metal and a hydroxyl", "hydrogen": [{"nearest_O_Å": 2.504, "its_metals": "Ga at 1.64 Å (3 O), Ga at 2.03 Å (4 O)", "other_H_Å": 2.907, "Bader_charge_e": -0.49}, {"nearest_O_Å": 0.997, "next_O_Å": 1.67, "between_those_O_Å": 2.64, "nearest_O's_metals": "Ga at 1.90 Å (4 O), Ga at 1.93 Å (5 O)", "other_H_Å": 2.907, "Bader_charge_e": 0.63}], "from_the_chosen_site_Å": 0.83, "film's_change": {"furthest_move": "O by 0.84 Å", "move_over_0.5_Å": "1 O", "bonds_broken": "1 In–O"}, "atoms_within_3.5_Å_xyz": "H -0.90 0.62 -0.96; H 0.90 -0.62 0.96; O 0.42 0.10 1.45; Ga -1.85 -0.70 -0.72; Ga 0.28 1.92 0.91; O -0.57 -2.02 -1.09; In 1.50 -1.39 -1.50; O 1.64 -2.04 0.49; O -2.42 -0.66 1.08; O 0.57 2.63 -0.79; Ga -0.77 -0.84 2.65; O -1.49 2.30 0.96; Ga 0.06 1.67 -2.40; O 1.54 0.52 -2.44; O -0.57 -2.58 2.22", "H's_wavenumbers_cm⁻¹": [3056, 1651, 1166, 882, 864, 715], "formation_energy_eV": {"r²SCAN": 4.16, "HSE06": 4.32, "DD-PBE0": 5.31, "HISS": 5.19, "HSE06, relaxed": 4.37}, "of_which_the_images'_correction_in_r²SCAN_eV": 0.48, "to_add_for_a_free_energy_eV": {"for its O, against 0.2 bar of O₂": {"100 °C": -0.39}, "for its H, against 0.05 bar of H₂": {"100 °C": 0.75}, "note": "Those two gases can't be in equilibrium together. In H₂, water sets a far lower potential for O, which wasn't calculated."}}, {"charge": "+1", "starting_structures": "3, of which 2 gave electrons to the conduction band", "hydrogen_is": "two H on metals", "hydrogen": [{"nearest_O_Å": 2.209, "its_metals": "Ga at 2.06 Å (4 O)", "other_H_Å": 2.197, "Bader_charge_e": -0.06}, {"nearest_O_Å": 2.523, "its_metals": "Ga at 1.68 Å (4 O), In at 2.00 Å (5 O)", "other_H_Å": 2.197, "Bader_charge_e": -0.46}], "from_the_chosen_site_Å": 0.28, "film's_change": {"furthest_move": "Ga by 0.99 Å", "move_over_0.5_Å": "1 Ga", "bonds_broken": "1 Ga–O", "bonds_made": "1 Ga–O"}, "formation_energy_eV": {"r²SCAN": 5.69, "HSE06": 5.91, "DD-PBE0": 6.43, "HISS": 6.48}, "of_which_the_images'_correction_in_r²SCAN_eV": 0.1}, {"charge": "0", "starting_structures": "37", "hydrogen_is": "two H on metals", "hydrogen": [{"nearest_O_Å": 2.513, "its_metals": "Ga at 1.59 Å (4 O)", "other_H_Å": 2.459, "Bader_charge_e": -0.45}, {"nearest_O_Å": 2.495, "its_metals": "Ga at 1.68 Å (4 O), In at 2.01 Å (5 O)", "other_H_Å": 2.459, "Bader_charge_e": -0.47}], "from_the_chosen_site_Å": 0.4, "film's_change": {"furthest_move": "Ga by 0.92 Å", "move_over_0.5_Å": "1 Ga", "bonds_broken": "1 Ga–O", "bonds_made": "1 Ga–O"}, "atoms_within_3.5_Å_xyz": "H -1.01 0.29 -0.63; H 1.01 -0.29 0.63; Ga 0.42 1.01 1.51; Ga -0.02 0.98 -1.66; O 0.51 2.21 -0.07; In 1.38 -1.83 -0.60; O 1.52 -0.07 -1.85; O -1.40 1.43 1.62; O -0.70 -2.74 -0.31; O 0.55 -0.09 3.08; Ga -2.44 -2.10 -0.01; In -1.66 2.86 0.13; O -1.13 0.22 -3.14; O -2.59 -1.45 1.71; O -2.90 -1.15 -1.60", "H's_wavenumbers_cm⁻¹": [1786, 1589, 998, 900, 702, 531], "formation_energy_eV": {"r²SCAN": 3.99, "HSE06": 3.83, "DD-PBE0": 3.83, "HISS": 3.97, "HSE06, relaxed": 3.83}, "to_add_for_a_free_energy_eV": {"for its O, against 0.2 bar of O₂": {"100 °C": -0.39}, "for its H, against 0.05 bar of H₂": {"100 °C": 0.63, "250 °C": 0.87}, "note": "Those two gases can't be in equilibrium together. In H₂, water sets a far lower potential for O, which wasn't calculated."}}], "level_(+2/0)_from_the_conduction_edge_eV": {"r²SCAN": -0.09, "HSE06": -0.25, "DD-PBE0": -0.74, "HISS": -0.61, "HSE06, relaxed": -0.27}, "stable_charge_at_the_conduction_edge,_before_any_hop": {"r²SCAN": "0", "HSE06": "0", "DD-PBE0": "0", "HISS": "0", "HSE06, relaxed": "0"}, "those_methods_agree_on_it": true, "formation_energy_of_this_site's_vacancy_with_no_H,_before_any_settling_elsewhere,_by_charge_eV": {"+2": {"r²SCAN": 3.86, "HSE06": 4.09, "DD-PBE0": 5.17, "HISS": 5.21, "HSE06, relaxed": 4.12}, "0": {"r²SCAN": 4.0, "HSE06": 3.76, "DD-PBE0": 3.84, "HISS": 4.08, "HSE06, relaxed": 3.76}}, "energy_of_filling_it_from_H₂,_for_each_H,_with_electrons_at_the_conduction_edge_eV": {"from charge 0 to 0": {"r²SCAN": -0.01, "HSE06": 0.03, "DD-PBE0": 0.0, "HISS": -0.06, "HSE06, relaxed": 0.03}, "from charge +2 to 0": {"r²SCAN": 0.06, "HSE06": -0.13, "DD-PBE0": -0.67, "HISS": -0.62, "HSE06, relaxed": -0.15}}, "notes": ["At charge +1, in relaxed HSE06, the electrons lie in the conduction band, so there is no value.", "At charge +1, the program warns of gap_may_close in relaxed HSE06.", "At charge +1, relaxing in HSE06 led to another structure, with a move of 1.1 Å, so that has no value."], "note_on_the_runs": "A run of rough relaxations has up to four, with the time of all and the steps of the longest.", "run_times": ["rough r²SCAN relaxations of a search, in our DFT code, 30 runs (180 to 181 atoms): 100 to 1,342 s each on 4 vCPUs (AMD EPYC, Intel Xeon).", "relaxations with a learned potential, and not DFT, 2 runs (181 atoms): 6 to 8 s each on one shared H100.", "r²SCAN relaxation and single point, in our DFT code, 3 runs (181 atoms): 281 to 558 s each on 8 vCPUs (Intel Xeon).", "single points in HSE06, DD-PBE0, HISS, with the search for lower states, in our DFT code, 3 runs (181 atoms): 55 to 83 s each on one H100.", "HSE06 relaxation and single point, in our DFT code, 3 runs (181 atoms): 30 to 69 s each on one H100.", "r²SCAN force constants by finite differences, in our DFT code, 3 runs (180 to 181 atoms): 388 to 1,447 s each on 8 vCPUs (Intel Xeon).", "the molecule O₂ in each method, in our DFT code (2 atoms): 52 s on one H200.", "the molecule H₂ in each method, in our DFT code (2 atoms): 52 s on one H200.", "rough r²SCAN relaxations of a search, in our DFT code (180 atoms): 7 s on one H200.", "r²SCAN relaxation and single point, in our DFT code (180 atoms): 11 s on one H200.", "single points in HSE06, DD-PBE0, HISS, with the search for lower states, in our DFT code (180 atoms): 41 s on one H200.", "HSE06 relaxation and single point, in our DFT code (180 atoms): 24 s on one H200.", "single points in r²SCAN, HSE06, DD-PBE0, HISS, with the search for lower states, in our DFT code (180 atoms): 135 s on one H200.", "single points in HSE06, with the search for lower states, in our DFT code (180 atoms): 35 s on one H200."]}